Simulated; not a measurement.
{"material": "amorphous InGaZnO₄", "defect": "Cu in place of In", "method": "These results are calculated by density functional theory, in the hybrid HSE06 unless a key names another functional. The film is modelled by 6 periodic cells, with no surface, which were chosen from 8 for a low energy and a wide gap. First the learned potential PET-MAD-S 1.6 quenched them from the melt at about 60 K/ps, with springs to keep hot anions from pairing. r²SCAN then aged each by keeping whichever of over 100 local disturbances lowered it, and r²SCAN+rVV10 relaxed it to zero stress. Plain r²SCAN then relaxed its atoms once more. Each site is a random In atom of a cell. The film only relaxes about the defect, and isn't melted or annealed with it, so an impurity that was there during growth may be bonded otherwise. Our plane-wave PAW DFT code relaxed each charge at fixed volume and spin, first in r²SCAN (500 eV) from distorted starts and from the neighbouring charges' structures, and then in HSE06 (450 eV) from the best of those, at the k-point (¼, ¼, ¼), with Γ too for the band edges. Spin–orbit coupling and zero-point motion are left out. Charged cells have Kumagai and Oba's correction, and vertical levels that of Gake et al., both in our own code, with the film's dielectric constants from perturbation theory in r²SCAN, at Γ in one to three of its cells.", "known_error": "In our tests, mostly on vacancies, H and main-group guests in oxides and nitrides, a site's thermodynamic level in HSE06 moved by 0.05 eV in VASP at the same structures (root mean square), by 0.2 in a cell four times as large, and by 0.2 with 60% more starts, which moved a mean of six sites by 0.1. Most hardly moved, and a few by 1 eV or more. Those starts moved HSE06's vertical levels by 0.4 eV, and formation energies in both HSE06 and r²SCAN by 0.2, apart from two sites in Si₃N₄. Where we compared them, HSE06's gaps of such cells lay from about 1.5 eV under measured ones (SiO₂ and AlN) to about 1 over (Nb₂O₅), so whether a level near an edge is in a real film's gap isn't settled.", "check_against_measurements": "In HSE06, eleven vertical levels in amorphous oxides were 0.9 eV from measured absorption, photoemission and detrapping energies (root mean square), which misses our bar of 0.6, though an absorption also has the attraction that these leave out. The error in a change was 1.2 eV, against 2.1 for predicting none. HSE06's thermodynamic levels in two silicate glasses failed against redox potentials in melts: under 80% of pairs were in order, and changes were worse than predicting none. A melt compensates each charge and these cells don't, and the errors follow the defect's charge, by about 1 eV for each unit.", "definitions": "A level is the Fermi level at which two relaxed charges are equal in energy, whatever barrier lies between them. A vertical level keeps the atoms of its first charge, and has no attraction between electron and hole. Each method's edges are its own highest filled and lowest empty levels of the same cell with nothing added. They can be tail states, and they and the film's own traps can lie on the miscoordinated atoms that a fast quench leaves. U is the level at which a charge gains an electron less that at which it loses one. It is given only at sites where every carrier is on or beside the defect, and the spin on the Cu changes in both steps with no bond between anions made or broken, so its mean needn't be the difference of the mean levels. A carrier counts as spread if under about half of it lies in a sphere of 15 atoms' volume. So small a cell can't hold a shallow, hydrogen-like state. A state with no unpaired electron is spin-restricted. Each method has its own state of each charge, which is the lowest that it found, except that one with a spread carrier has to be 0.7 eV lower to count, and one with a carrier trapped elsewhere 0.5 eV. Charges that weren't tried can be lower, as the film itself can trap further carriers. A bond is any contact within 0.45 Å of the covalent radii's sum that no third atom bridges at over 80°. Formation energies have the Fermi level at the method's own valence edge, and exchange atoms with fcc Cu and tetragonal In. They leave out what the glass itself gained, where undoing the defect shows a gain. If the Cu held all the change, its formal valence would be the charge plus 3. An atom's spin or share is that in its Voronoi cell.", "charges_tried": ["+1", "0", "−1", "−2"], "site": "4 of 6", "place_angstrom": [3.87, 2.98, 3.33], "bonds_of_the_In_that_was_there_in_r2scan": "O at 2.09, O at 2.12, O at 2.14, O at 2.17, O at 2.27, O at 2.41 Å", "the_host_cells_atoms_by_number_of_bonds_in_r2scan": {"Ga": {"4": 9, "5": 5, "6": 1}, "In": {"5": 5, "6": 10}, "O": {"3": 24, "4": 36}, "Zn": {"4": 11, "5": 4}}, "structure_before_relaxing_made_from_the_r2scan_host": {"lattice_angstrom": [[10.903, -0.011, -0.027], [-0.012, 10.698, -0.102], [-0.027, -0.1, 10.955]], "positions_angstrom": {"Ga1": [5.69, 5.49, 4.15], "Ga2": [9.83, 1.01, 4.79], "Ga3": [9.52, 4.23, 11.1], "Ga4": [4.11, -0.54, 3.29], "Ga5": [3.78, 9.61, 0.17], "Ga6": [2.34, 6.7, 9.95], "Ga7": [9.78, 8.36, 5.24], "Ga8": [8.16, 7.44, -0.08], "Ga9": [10.02, 4.22, 5.88], "Ga10": [1.46, 1.82, 6.13], "Ga11": [1.55, 4.39, 7.52], "Ga12": [-0.01, 6.71, 0.47], "Ga13": [7.14, 2.9, 5.71], "Ga14": [5.01, 8.21, 5.47], "Ga15": [5.27, 1.11, 8.09], "In16": [8.59, 1.51, 8.51], "In17": [2.72, 9.09, 8.07], "In18": [6.26, 4.55, 12.26], "In19": [7.21, 10.22, 10.59], "In20": [3.75, 6.66, 1.92], "In21": [1.58, 0.93, 1.96], "In22": [7.14, 10.53, 5.3], "In23": [9.68, 1.56, 0.81], "In24": [7.26, 4.57, 8.95], "In25": [11.16, 9.44, 10.3], "In26": [0.88, 8.36, 2.6], "In27": [9.12, 5.59, 3.28], "In28": [4.13, 5.8, 7.1], "In29": [4.2, 4.17, -1.23], "O30": [9.85, 7.59, 10.16], "O31": [3.21, 2.49, 10.66], "O32": [10.76, 5.06, 7.33], "O33": [8.02, 0.63, 1.49], "O34": [9.54, 3.87, 1.92], "O35": [7.96, 1.67, 4.49], "O36": [6.08, 3.6, 10.45], "O37": [9.01, 0.54, 6.68], "O38": [3.69, 0.23, 8.37], "O39": [5.23, 7.38, 3.78], "O40": [9.3, 10.7, 9.89], "O41": [10.69, 9.85, 1.39], "O42": [1.63, 2.57, 7.81], "O43": [3.7, 7.79, 6.78], "O44": [4.45, 4.93, 2.85], "O45": [3.91, 9.66, 4.97], "O46": [2.21, 10.51, 0.02], "O47": [7.72, 8.63, 1.25], "O48": [5.56, 3.63, 4.93], "O49": [2.52, 4.99, 6.0], "O50": [9.61, 8.48, 7.1], "O51": [2.04, 9.99, 3.12], "O52": [8.32, 4.37, 5.25], "O53": [5.74, 2.71, 2.07], "O54": [2.07, 6.73, 3.03], "O55": [0.3, 5.04, -0.19], "O56": [-0.04, 4.95, 4.36], "O57": [3.71, 8.11, 9.82], "O58": [3.05, 5.4, 11.16], "O59": [10.59, 1.43, 3.07], "O60": [8.25, 6.23, 7.98], "O61": [0.65, 8.06, 4.85], "O62": [8.11, 5.48, 10.88], "O63": [6.79, 0.59, 8.94], "O64": [1.24, 7.59, 8.7], "O65": [5.65, 6.68, 0.85], "O66": [0.68, 2.01, 0.3], "O67": [3.73, 1.06, 2.41], "O68": [1.96, 3.17, 2.44], "O69": [5.79, 6.15, 5.9], "O70": [6.55, 8.85, 6.33], "O71": [7.79, 3.18, 7.49], "O72": [5.41, 5.67, 8.77], "O73": [10.7, 2.55, 5.58], "O74": [2.7, 5.26, 8.66], "O75": [1.02, 10.36, 8.58], "O76": [4.71, 2.93, 8.02], "O77": [8.9, 2.84, 10.13], "O78": [7.13, 5.43, 2.98], "O79": [0.73, 0.15, 5.84], "O80": [7.06, 8.27, 9.62], "O81": [9.15, 9.87, 4.26], "O82": [2.93, 2.13, 5.09], "O83": [6.08, 10.27, 3.39], "O84": [8.66, 7.05, 4.75], "O85": [10.09, 7.01, 2.05], "O86": [5.94, 1.32, 6.31], "O87": [4.17, 8.82, 1.79], "O88": [1.47, 7.77, 0.44], "O89": [5.23, 10.69, 0.02], "Zn90": [7.69, 8.19, 7.76], "Zn91": [10.29, 6.86, 8.16], "Zn92": [1.55, 6.1, 4.72], "Zn93": [0.2, 3.35, 3.21], "Zn94": [1.78, 3.77, 0.58], "Zn95": [10.51, 10.23, 7.29], "Zn96": [5.43, 7.18, 9.97], "Zn97": [4.33, 2.7, 6.2], "Zn98": [8.96, 9.74, 2.29], "Zn99": [1.98, 9.57, 5.04], "Zn100": [7.74, 6.07, 6.13], "Zn101": [6.83, 1.35, 2.84], "Zn102": [2.18, 1.23, 9.48], "Zn103": [4.72, 1.74, 0.7], "Zn104": [6.16, 8.3, 2.34], "Cu105": [3.87, 2.98, 3.33]}}, "gap_in_hse06_ev": 2.78, "gap_in_r2scan_ev": 1.63, "levels": [{"charges": "+1/0", "above_valence_edge_in_hse06_ev": 0.49, "below_conduction_edge_in_hse06_ev": 2.29, "above_valence_edge_in_r2scan_ev": -0.21}, {"charges": "0/−1", "above_valence_edge_in_hse06_ev": 1.43, "below_conduction_edge_in_hse06_ev": 1.36, "above_valence_edge_in_r2scan_ev": 1.22}, {"charges": "−1/−2", "above_valence_edge_in_hse06_ev": 3.82, "below_conduction_edge_in_hse06_ev": -1.04, "above_valence_edge_in_r2scan_ev": 2.8, "notes_on_hse06": ["Here it lies above the conduction edge, so charge −2 is at best metastable."]}], "vertical_levels": [{"from_charge": "0", "to_charge": "−1", "above_valence_edge_in_hse06_ev": 2.68, "below_conduction_edge_in_hse06_ev": 0.11}, {"from_charge": "−1", "to_charge": "0", "above_valence_edge_in_hse06_ev": 0.37, "below_conduction_edge_in_hse06_ev": 2.42}, {"from_charge": "−2", "to_charge": "−1", "above_valence_edge_in_hse06_ev": 2.38, "below_conduction_edge_in_hse06_ev": 0.41}], "u_by_charge_in_hse06_ev": {"−1": 2.4}, "states_in_hse06": [{"charge": "+1", "unpaired_electrons": 1, "carriers": "on or beside the defect", "lowest_of_the_charges_tried_at_fermi_levels": "below 0.49 eV", "formation_energy_in_r2scan_ev": 2.73, "correction_included_in_hse06_ev": 0.11, "bonds_of_the_added_Cu": "O at 1.86, O at 1.90, O at 2.00, O at 2.09, O at 2.25 Å", "new_bonds_between_anions": ["O53–O67 at 1.45 Å"], "atoms_with_most_spin": [{"atom": "Cu105", "spin": 0.72}], "other_minima": [{"uncorrected_energy_over_this_in_hse06_ev": 0.22, "unpaired_electrons": 1, "carriers": "some trapped elsewhere in the film"}, {"uncorrected_energy_over_this_in_hse06_ev": 0.34, "unpaired_electrons": 1}, {"uncorrected_energy_over_this_in_hse06_ev": 0.65, "unpaired_electrons": 1}], "unpaired_electrons_tried_in_either_method": [1, 3], "starts": {"HSE06": 4, "r²SCAN": 24}, "largest_force_ev_per_angstrom": 0.034, "relaxed_positions_of_atoms_that_moved_over_0.15_angstrom": {"Ga2": [9.77, 0.93, 5.02], "Ga3": [9.46, 4.21, 10.94], "Ga4": [4.18, -0.66, 3.39], "Ga10": [1.21, 1.72, 6.56], "Ga13": [7.02, 2.87, 5.53], "Ga15": [5.17, 1.25, 7.93], "In16": [8.46, 1.6, 8.4], "In18": [6.44, 4.82, 12.14], "In19": [7.29, 10.29, 10.47], "In23": [9.67, 1.93, 1.75], "In24": [7.32, 4.58, 8.81], "In25": [11.11, 9.57, 10.41], "In26": [1.04, 8.42, 2.61], "O34": [9.02, 3.9, 1.73], "O36": [5.92, 3.47, 10.71], "O37": [8.8, 0.41, 6.7], "O39": [5.1, 7.28, 3.78], "O40": [9.23, 10.59, 9.51], "O41": [10.79, 9.92, 1.51], "O42": [1.52, 2.64, 8.09], "O43": [3.8, 7.71, 6.91], "O44": [4.65, 4.83, 2.57], "O46": [2.28, 10.64, 0.11], "O48": [5.46, 3.58, 4.72], "O51": [2.17, 10.19, 3.13], "O53": [5.31, 1.82, 2.21], "O55": [0.25, 5.06, -0.05], "O56": [0.06, 4.77, 4.4], "O59": [10.75, 1.57, 3.48], "O63": [6.6, 0.91, 9.03], "O66": [0.41, 2.14, 0.59], "O67": [4.14, 1.2, 2.8], "O68": [2.19, 3.07, 2.44], "O71": [7.51, 3.15, 7.3], "O73": [10.44, 2.45, 6.04], "O76": [4.5, 3.04, 7.84], "O77": [8.8, 3.24, 9.6], "O78": [7.18, 5.6, 2.96], "O79": [0.56, 0.07, 6.06], "O82": [2.4, 2.19, 5.26], "O83": [6.11, 9.97, 3.46], "O84": [8.87, 6.94, 4.77], "O86": [5.77, 1.29, 6.15], "Zn93": [1.1, 3.13, 4.04], "Zn95": [10.29, 10.15, 7.61], "Zn97": [4.1, 2.74, 5.9], "Zn98": [9.04, 9.58, 2.28], "Zn99": [1.92, 9.78, 5.06], "Zn101": [6.88, 0.92, 2.84], "Zn103": [5.01, 1.84, 0.2], "Cu105": [3.97, 3.17, 3.09]}}, {"charge": "0", "unpaired_electrons": 0, "carriers": "on or beside the defect", "lowest_of_the_charges_tried_at_fermi_levels": "above 0.49 eV and below 1.43 eV", "formation_energy_in_r2scan_ev": 2.52, "bonds_of_the_added_Cu": "O at 1.82, O at 1.83, O at 1.83, O at 1.83 Å", "other_minima": [{"uncorrected_energy_over_this_in_hse06_ev": 1.83, "unpaired_electrons": 0}], "unpaired_electrons_tried_in_either_method": [0, 2], "starts": {"HSE06": 2, "r²SCAN": 14}, "largest_force_ev_per_angstrom": 0.025, "relaxed_positions_of_atoms_that_moved_over_0.15_angstrom": {"Ga2": [9.81, 0.93, 5.05], "Ga10": [1.25, 1.67, 6.62], "Ga15": [5.19, 1.25, 7.93], "In16": [8.49, 1.58, 8.41], "In18": [6.46, 4.62, 12.2], "In19": [7.33, 10.27, 10.5], "In21": [1.76, 1.0, 1.98], "In23": [9.74, 1.88, 1.8], "In25": [11.13, 9.55, 10.42], "In27": [9.22, 5.45, 3.31], "O34": [9.08, 3.85, 1.76], "O37": [8.83, 0.4, 6.71], "O39": [5.11, 7.25, 3.71], "O40": [9.26, 10.57, 9.53], "O42": [1.55, 2.64, 8.14], "O44": [4.57, 4.74, 2.61], "O53": [5.88, 2.66, 2.01], "O55": [0.27, 5.03, -0.04], "O56": [0.09, 4.73, 4.41], "O59": [10.83, 1.57, 3.53], "O63": [6.63, 0.87, 9.03], "O66": [0.53, 2.16, 0.71], "O67": [3.85, 1.16, 2.53], "O68": [2.35, 3.2, 2.52], "O71": [7.55, 3.14, 7.35], "O73": [10.49, 2.43, 6.11], "O76": [4.5, 3.02, 7.82], "O77": [8.87, 3.2, 9.63], "O79": [0.6, 0.03, 6.08], "O82": [2.43, 2.15, 5.32], "O84": [8.86, 6.92, 4.77], "O86": [5.8, 1.28, 6.16], "O89": [5.38, 10.72, 0.14], "Zn93": [1.23, 3.13, 4.1], "Zn95": [10.3, 10.12, 7.62], "Zn97": [4.14, 2.75, 5.85], "Zn101": [6.77, 1.15, 2.78], "Zn103": [5.17, 1.92, 0.23], "Cu105": [4.16, 2.95, 2.58]}}, {"charge": "−1", "unpaired_electrons": 1, "carriers": "on or beside the defect", "lowest_of_the_charges_tried_at_fermi_levels": "above 1.43 eV", "formation_energy_in_r2scan_ev": 3.75, "correction_included_in_hse06_ev": 0.11, "bonds_of_the_added_Cu": "O at 1.90, O at 1.90, O at 1.97, O at 2.01 Å", "atoms_with_most_spin": [{"atom": "Cu105", "spin": 0.71}], "unpaired_electrons_tried_in_either_method": [1], "starts": {"HSE06": 1, "r²SCAN": 18}, "largest_force_ev_per_angstrom": 0.019, "relaxed_positions_of_atoms_that_moved_over_0.15_angstrom": {"Ga2": [9.8, 0.94, 5.09], "Ga10": [1.25, 1.71, 6.61], "Ga13": [7.07, 2.89, 5.56], "Ga15": [5.2, 1.23, 7.9], "In16": [8.46, 1.61, 8.4], "In18": [6.39, 4.62, 12.21], "In21": [1.84, 1.07, 2.04], "In23": [9.66, 1.88, 1.94], "In25": [11.04, 10.28, 10.58], "In27": [9.22, 5.46, 3.31], "O34": [9.19, 3.86, 1.78], "O37": [8.83, 0.4, 6.72], "O40": [9.2, 10.64, 9.52], "O41": [10.66, 9.69, 1.51], "O42": [1.55, 2.66, 8.13], "O44": [4.57, 4.86, 2.65], "O46": [2.35, 10.69, 0.1], "O53": [5.96, 2.71, 1.96], "O55": [0.31, 5.0, -0.01], "O56": [0.08, 4.77, 4.46], "O59": [10.82, 1.58, 3.6], "O63": [6.63, 0.82, 8.98], "O66": [0.32, 1.67, 0.65], "O67": [3.91, 1.13, 2.59], "O68": [2.17, 3.18, 2.42], "O71": [7.51, 3.16, 7.34], "O73": [10.46, 2.45, 6.16], "O75": [1.02, 10.45, 8.71], "O76": [4.48, 2.98, 7.81], "O77": [8.9, 3.23, 9.61], "O79": [0.61, 0.05, 6.1], "O82": [2.4, 2.21, 5.3], "O84": [8.83, 6.95, 4.77], "O86": [5.8, 1.29, 6.13], "O89": [5.36, 10.75, 0.12], "Zn93": [1.18, 3.19, 4.08], "Zn94": [1.94, 4.02, 0.71], "Zn95": [10.3, 10.12, 7.64], "Zn97": [4.13, 2.78, 5.83], "Zn99": [1.93, 9.72, 5.04], "Zn101": [6.7, 1.17, 2.76], "Zn102": [2.41, 1.28, 9.45], "Zn103": [5.11, 1.96, 0.34], "Cu105": [4.15, 3.01, 2.68]}}, {"charge": "−2", "unpaired_electrons": 0, "carriers": "on or beside the defect", "formation_energy_in_r2scan_ev": 6.54, "correction_included_in_hse06_ev": 0.49, "bonds_of_the_added_Cu": "O at 1.92, O at 1.96, O at 2.39, O at 2.41, Zn at 2.83 Å", "other_minima": [{"uncorrected_energy_over_this_in_hse06_ev": 0.02, "unpaired_electrons": 2, "carriers": "some away from the defect"}], "unpaired_electrons_tried_in_either_method": [0, 2], "starts": {"HSE06": 2, "r²SCAN": 21}, "largest_force_ev_per_angstrom": 0.028, "relaxed_positions_of_atoms_that_moved_over_0.15_angstrom": {"Ga2": [9.75, 0.95, 5.09], "Ga10": [1.22, 1.7, 6.61], "Ga15": [5.15, 1.21, 7.91], "In16": [8.42, 1.62, 8.43], "In21": [1.79, 1.05, 1.98], "In23": [9.67, 1.89, 1.87], "In25": [10.96, 10.14, 10.56], "In26": [1.02, 8.3, 2.61], "In27": [9.24, 5.46, 3.31], "O33": [8.18, 0.55, 1.5], "O34": [9.28, 3.88, 1.76], "O37": [8.8, 0.42, 6.73], "O40": [9.14, 10.62, 9.51], "O41": [10.68, 9.62, 1.53], "O42": [1.52, 2.62, 8.14], "O44": [4.61, 4.86, 2.68], "O46": [2.32, 10.63, 0.08], "O53": [6.19, 2.64, 1.79], "O54": [2.2, 6.71, 3.15], "O56": [0.07, 4.77, 4.49], "O59": [10.73, 1.54, 3.59], "O63": [6.59, 0.78, 8.94], "O66": [0.25, 1.53, 0.54], "O67": [3.88, 1.13, 2.52], "O68": [1.82, 3.12, 2.31], "O71": [7.51, 3.17, 7.37], "O73": [10.44, 2.45, 6.15], "O76": [4.43, 2.95, 7.8], "O77": [8.93, 3.24, 9.6], "O79": [0.59, 0.04, 6.11], "O82": [2.37, 2.2, 5.28], "O84": [8.83, 6.95, 4.76], "O85": [10.22, 6.89, 2.12], "O86": [5.76, 1.29, 6.14], "O88": [1.59, 7.68, 0.52], "Zn93": [1.11, 3.15, 4.06], "Zn94": [1.94, 4.05, 0.69], "Zn95": [10.26, 10.13, 7.63], "Zn97": [4.12, 2.75, 5.79], "Zn99": [1.92, 9.73, 5.04], "Zn101": [6.76, 1.19, 2.78], "Zn102": [2.35, 1.23, 9.48], "Cu105": [4.12, 3.02, 2.97]}}]}